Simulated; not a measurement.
{"material": "CuTe on AlN(10-10)", "family": "contacts to nitride semiconductors", "design": {"semiconductor": "AlN", "face": "(10-10)", "contact": "CuTe"}, "name": "CuTe on AlN(10-10)", "semiconductor": "AlN", "semiconductor_face": "(10-10)", "contact": "CuTe", "contact_structure": "relaxed from COD 1526237", "contact_space_group": "Pmmn", "spin": "none, so any magnetic order is left out", "terminating_element": null, "segregated_element": null, "method": "Periodic cells of alternating semiconductor and contact, each with two interfaces and its own orientation of the contact, which takes the strain. The learned potential PET-MAD chose each cell's endings and arrangement. Our DFT code then relaxed all but the semiconductor's middle in r²SCAN (PAW, 480 eV). A barrier joins r²SCAN's Fermi level to the bulk's HSE06 band edges through the electrostatic potential in that middle, with spin–orbit coupling in the valence edge. It and the interface energy are means of the cell's two interfaces. The interface energy is against the bulk semiconductor and the strained contact, whose strain energy is the learned potential's, at the chemical potentials given, which are in the middle of any range that is left free, and against the pure element for any added atoms. That with no reservoir has each cell at the potentials that favour it least, of those that the two crystals allow. A relaxation has settled once its forces are under 0.12 eV/Å and the next step promises under 0.03 eV, or once they are under 0.35 eV/Å and two steps have gained under 0.03 eV.", "check_against_measurements": {"summary": "This method failed its comparison with measurements on such contacts. Against published electron barriers of 13 contacts on GaN and AlN, it was 1.16 eV off (root mean square), though studies of n-type and p-type layers differ by more than that among themselves. Within one study, the difference between two contacts was 1.00 eV off, which is worse than the 0.42 eV of predicting none. AlGaN₂, BN, most compounds and interface energies are unchecked. That comparison came before the search was made to favour stoichiometric faces, and a rerun of most of its cases was still worse than predicting none. The calculated gaps of GaN and AlN are 3.15 and 5.61 eV, against a measured 3.43 (Liu et al., MRS Proceedings) and 6.02 (Physical Review B 82, 075208, 2010). So these values are this method's, and aren't known to be a real contact's.", "properties": {}}, "notes": ["with one cell, the barrier is that of the arrangement found, and another search could give a different one", "every interface is clean and at 0 K; the search lets the outer 3 to 4 Å of each crystal mix, which for a reactive metal can take up most or all of the contact, as that may be only 11 Å thick", "the search is short and can miss the lowest arrangement, and the barriers have no image lowering or band bending", "the k-mesh is shifted to leave out the zone's centre, so states at a band's very edge aren't sampled; a negative barrier means that the Fermi level lies in the band, and its size is rough", "VASP supplied the band edges' small steps from the k-mesh to the true extrema, and the spin–orbit shift", "in choosing the cells, any more or less N than a stoichiometric face has was priced at whichever end of the semiconductor's range of chemical potentials favours it least"], "caution": "Some of these results are doubtful; see the notes after them.", "electron_barrier_eV": 3.08, "hole_barrier_eV": 2.52, "hse06_band_gap_eV": 5.61, "interface_energy_J_per_m2": 1.9, "interface_energy_with_no_reservoir_J_per_m2": 1.96, "values_are": "means over the cells", "cells_without_a_result": 0, "barrier_standard_error_eV": 0.27, "barrier_standard_error_is": "from the 0.27 eV by which such a contact's cells usually scatter", "chemical_potentials_against_the_elements_eV": {"Al": -1.63, "N": -1.63, "Cu": -0.08, "Te": -0.08}, "cells": [{"contact_face": "(001)", "contact_strains_percent": [-1.3, -3.6], "area_angstrom2": 61.8, "formula": "Al72Cu17N72Te22", "electron_barrier_eV": 3.08, "hole_barrier_eV": 2.52, "interface_energy_J_per_m2": 1.9, "rough_electron_barriers_at_the_semiconductors_upper_and_lower_faces_from_the_field_in_its_middle_eV": [3.25, 2.92], "k_mesh": [6, 2, 1], "largest_force_eV_per_angstrom": 0.179, "relaxation_settled": true, "thickest_mixed_layer_angstrom": 0.0, "contact_atoms": 39, "contact_atoms_over_3.6_angstrom_from_the_semiconductors": 24, "structure_from_the_learned_potential": {"lattice_angstrom": [[0.0, 4.974, 0.0], [-12.424, 0.0, 0.0], [-5.258, -3.103, 41.924]], "species": ["Te", "Te", "Te", "Te", "Te", "Te", "Cu", "Cu", "Cu", "Cu", "Al", "Al", "Al", "Al", "N", "N", "N", "N", "N", "N", "N", "N", "Al", "Al", "Al", "Al", "Al", "Al", "Al", "Al", "N", "N", "N", "N", "N", "N", "N", "N", "Al", "Al", "Al", "Al", "Al", "N", "Al", "N", "Al", "N", "Al", "N", "Al", "N", "Al", "N", "Al", "N", "Al", "N", "Al", "N", "Al", "N", "Al", "N", "Al", "N", "Al", "N", "Al", "N", "Al", "N", "Al", "N", "Al", "N", "Al", "N", "Al", "N", "Al", "N", "Al", "N", "Al", "N", "Al", "N", "Al", "N", "Al", "N", "Al", "N", "Al", "N", "Al", "N", "Al", "N", "Al", "N", "Al", "N", "Al", "N", "Al", "N", "Al", "N", "Al", "N", "Al", "N", "Al", "N", "Al", "N", "Al", "N", "Al", "N", "Al", "Al", "Al", "Al", "N", "N", "N", "N", "N", "N", "N", "N", "Al", "Al", "Al", "Al", "Al", "Al", "N", "Al", "Al", "N", "N", "N", "N", "N", "N", "N", "Al", "Al", "Al", "Al", "Cu", "Cu", "Cu", "Te", "Te", "Te", "Te", "Te", "Te", "Te", "Te", "Te", "Te", "Te", "Cu", "Cu", "Cu", "Cu", "Cu", "Cu", "Cu", "Cu", "Cu", "Cu", "Te", "Te", "Te", "Te", "Te"], "cartesian_positions_angstrom": [[-9.327, 2.74, -15.492], [-3.167, 2.728, -15.493], [0.025, 0.202, -14.019], [-9.269, 0.296, -14.025], [-3.053, 0.292, -14.031], [-6.188, 0.198, -14.007], [-9.333, 2.739, -12.998], [-12.408, 2.294, -12.785], [-6.196, 2.299, -12.784], [-3.144, 2.73, -12.994], [-12.424, 4.962, -11.232], [-9.32, 4.93, -11.085], [-3.108, 4.933, -11.088], [-6.212, 4.961, -11.23], [-12.424, 3.124, -11.102], [-9.321, 3.092, -11.149], [-6.214, 3.125, -11.098], [-3.109, 3.094, -11.147], [-10.876, 0.604, -10.348], [-1.55, 0.605, -10.351], [-7.764, 0.603, -10.349], [-4.665, 0.605, -10.347], [-10.882, 2.498, -10.307], [-1.545, 2.499, -10.31], [-7.758, 2.497, -10.309], [-4.67, 2.499, -10.304], [-10.878, 4.975, -8.506], [-1.548, 4.975, -8.508], [-7.759, 4.974, -8.506], [-4.666, 4.975, -8.505], [-10.867, 3.083, -8.512], [-7.771, 3.082, -8.512], [-1.558, 3.083, -8.513], [-4.655, 3.083, -8.509], [-12.425, 0.601, -7.632], [-9.319, 0.597, -7.637], [-6.213, 0.601, -7.631], [-3.106, 0.597, -7.636], [-12.424, 2.502, -7.616], [-9.319, 2.498, -7.612], [-6.213, 2.502, -7.616], [-3.106, 2.498, -7.613], [-6.212, 0.013, -5.822], [-6.212, 3.088, -5.831], [-3.106, 0.012, -5.824], [-3.106, 3.087, -5.829], [0.0, 0.013, -5.822], [-0.0, 3.089, -5.831], [-9.317, 0.012, -5.825], [-9.318, 3.088, -5.828], [-7.765, 2.501, -4.931], [-7.765, 0.602, -4.931], [-4.659, 2.501, -4.931], [-4.659, 0.602, -4.931], [-1.553, 2.501, -4.931], [-1.553, 0.602, -4.931], [-10.871, 2.501, -4.931], [-10.871, 0.602, -4.931], [-4.659, 0.014, -3.138], [-4.659, 3.089, -3.138], [-1.553, 0.014, -3.138], [-1.553, 3.089, -3.138], [-10.871, 0.014, -3.138], [-10.871, 3.089, -3.138], [-7.765, 0.014, -3.138], [-7.765, 3.089, -3.138], [-6.212, 2.501, -2.242], [-6.212, 0.602, -2.242], [-3.106, 2.501, -2.242], [-3.106, 0.602, -2.242], [0.0, 2.501, -2.242], [0.0, 0.602, -2.242], [-9.318, 2.501, -2.242], [-9.318, 0.602, -2.242], [-3.106, 0.014, -0.448], [-3.106, 3.089, -0.448], [0.0, 0.014, -0.448], [0.0, 3.089, -0.448], [-9.318, 0.014, -0.448], [-9.318, 3.089, -0.448], [-6.212, 0.014, -0.448], [-6.212, 3.089, -0.448], [-4.659, 2.501, 0.448], [-4.659, 0.602, 0.448], [-1.553, 2.501, 0.448], [-1.553, 0.602, 0.448], [-10.871, 2.501, 0.448], [-10.871, 0.602, 0.448], [-7.765, 2.501, 0.448], [-7.765, 0.602, 0.448], [-1.553, 0.014, 2.242], [-1.553, 3.089, 2.242], [-10.871, 0.014, 2.242], [-10.871, 3.089, 2.242], [-7.765, 0.014, 2.242], [-7.765, 3.089, 2.242], [-4.659, 0.014, 2.242], [-4.659, 3.089, 2.242], [-3.106, 2.501, 3.138], [-3.106, 0.602, 3.138], [0.0, 2.501, 3.138], [0.0, 0.602, 3.138], [-9.318, 2.501, 3.138], [-9.318, 0.602, 3.138], [-6.212, 2.501, 3.138], [-6.212, 0.602, 3.138], [0.0, 0.014, 4.931], [0.0, 3.089, 4.931], [-9.318, 0.014, 4.931], [-9.318, 3.089, 4.931], [-6.212, 0.014, 4.931], [-6.212, 3.089, 4.931], [-3.106, 0.014, 4.931], [-3.106, 3.089, 4.931], [-1.553, 2.501, 5.818], [-1.556, 0.605, 5.82], [-10.867, 2.5, 5.823], [-10.869, 0.604, 5.822], [-7.765, 2.501, 5.833], [-7.761, 0.6, 5.841], [-4.662, 2.5, 5.827], [-4.661, 0.601, 5.835], [-1.557, 4.993, 7.604], [-4.665, 4.987, 7.625], [-10.86, 4.99, 7.608], [-7.756, 4.989, 7.637], [-1.557, 3.094, 7.617], [-10.86, 3.091, 7.622], [-4.669, 3.086, 7.635], [-7.762, 3.086, 7.644], [-3.111, 0.605, 8.511], [-0.001, 0.61, 8.473], [-6.199, 0.593, 8.559], [-9.313, 0.598, 8.517], [-3.105, 2.498, 8.494], [-12.419, 2.5, 8.486], [-6.218, 2.49, 8.531], [-9.318, 2.493, 8.527], [-3.105, 5.005, 10.307], [-12.41, 5.012, 10.263], [-3.116, 3.104, 10.313], [-6.199, 4.98, 10.378], [-9.321, 4.99, 10.325], [-12.414, 3.112, 10.289], [-6.218, 3.078, 10.371], [-9.323, 3.088, 10.358], [-4.628, 0.588, 11.246], [-7.763, 0.624, 11.16], [-10.88, 0.632, 11.11], [-1.541, 0.678, 11.099], [-1.54, 2.539, 11.157], [-4.647, 2.453, 11.142], [-7.788, 2.468, 11.231], [-10.892, 2.475, 11.193], [-7.91, 4.69, 12.795], [-11.15, 4.754, 12.795], [-4.118, 5.007, 13.123], [-1.489, 4.496, 13.099], [-5.038, 2.427, 13.838], [-10.964, 2.613, 14.015], [-8.115, 2.661, 14.124], [-1.55, 3.041, 15.74], [-3.993, 4.26, 15.679], [-2.048, -0.34, 19.36], [-12.009, 1.648, 19.328], [-7.012, 0.62, 19.291], [-4.505, 2.601, 19.334], [-9.502, 3.643, 19.297], [-3.281, 1.134, 21.084], [-0.798, 3.139, 21.062], [-8.25, 2.138, 20.982], [-5.772, -0.872, 21.005], [-10.736, 0.16, 21.011], [-3.288, 3.621, 21.565], [-0.788, 0.654, 21.569], [-8.251, -0.35, 21.524], [-5.787, 1.608, 21.508], [-10.731, 2.653, 21.506], [-4.575, 0.131, 23.242], [-2.04, 2.138, 23.285], [-9.496, 1.163, 23.218], [-7.017, 3.105, 23.221], [-11.95, -0.846, 23.245]]}, "structure_relaxed_in_r2scan": {"lattice_angstrom": [[0.0, 4.974, 0.0], [-12.424, 0.0, 0.0], [-5.249, -3.088, 42.043]], "species": ["Te", "Te", "Te", "Te", "Te", "Te", "Cu", "Cu", "Cu", "Cu", "Al", "Al", "Al", "Al", "N", "N", "N", "N", "N", "N", "N", "N", "Al", "Al", "Al", "Al", "Al", "Al", "Al", "Al", "N", "N", "N", "N", "N", "N", "N", "N", "Al", "Al", "Al", "Al", "Al", "N", "Al", "N", "Al", "N", "Al", "N", "Al", "N", "Al", "N", "Al", "N", "Al", "N", "Al", "N", "Al", "N", "Al", "N", "Al", "N", "Al", "N", "Al", "N", "Al", "N", "Al", "N", "Al", "N", "Al", "N", "Al", "N", "Al", "N", "Al", "N", "Al", "N", "Al", "N", "Al", "N", "Al", "N", "Al", "N", "Al", "N", "Al", "N", "Al", "N", "Al", "N", "Al", "N", "Al", "N", "Al", "N", "Al", "N", "Al", "N", "Al", "N", "Al", "N", "Al", "N", "Al", "N", "Al", "N", "Al", "Al", "Al", "Al", "N", "N", "N", "N", "N", "N", "N", "N", "Al", "Al", "Al", "Al", "Al", "Al", "N", "Al", "Al", "N", "N", "N", "N", "N", "N", "N", "Al", "Al", "Al", "Al", "Cu", "Cu", "Cu", "Te", "Te", "Te", "Te", "Te", "Te", "Te", "Te", "Te", "Te", "Te", "Cu", "Cu", "Cu", "Cu", "Cu", "Cu", "Cu", "Cu", "Cu", "Cu", "Te", "Te", "Te", "Te", "Te"], "cartesian_positions_angstrom": [[-9.276, 2.748, -15.505], [-3.146, 2.723, -15.484], [0.009, 0.228, -14.024], [-9.324, 0.321, -13.958], [-3.088, 0.308, -13.915], [-6.203, 0.244, -14.001], [-9.296, 2.774, -12.99], [-12.422, 2.377, -12.85], [-6.202, 2.419, -12.864], [-3.14, 2.76, -12.974], [-12.423, 4.968, -11.243], [-9.316, 4.95, -11.105], [-3.108, 4.951, -11.094], [-6.211, 4.967, -11.238], [-12.424, 3.137, -11.089], [-9.316, 3.113, -11.116], [-6.211, 3.138, -11.08], [-3.108, 3.113, -11.105], [-10.876, 0.615, -10.343], [-1.544, 0.615, -10.339], [-7.758, 0.616, -10.341], [-4.667, 0.616, -10.335], [-10.883, 2.508, -10.312], [-1.54, 2.507, -10.308], [-7.752, 2.508, -10.308], [-4.674, 2.507, -10.303], [-10.876, 4.978, -8.522], [-1.545, 4.978, -8.519], [-7.759, 4.978, -8.52], [-4.666, 4.978, -8.516], [-10.866, 3.086, -8.503], [-7.77, 3.086, -8.5], [-1.556, 3.086, -8.5], [-4.656, 3.086, -8.496], [-12.422, 0.602, -7.629], [-9.318, 0.599, -7.635], [-6.213, 0.603, -7.628], [-3.105, 0.599, -7.634], [-12.422, 2.504, -7.62], [-9.318, 2.501, -7.617], [-6.214, 2.504, -7.618], [-3.105, 2.501, -7.616], [-6.212, 0.013, -5.828], [-6.212, 3.089, -5.824], [-3.106, 0.013, -5.831], [-3.106, 3.088, -5.823], [0.0, 0.013, -5.828], [0.0, 3.089, -5.826], [-9.318, 0.012, -5.832], [-9.318, 3.088, -5.824], [-7.765, 2.501, -4.931], [-7.765, 0.602, -4.931], [-4.659, 2.501, -4.931], [-4.659, 0.602, -4.931], [-1.553, 2.501, -4.931], [-1.553, 0.602, -4.931], [-10.871, 2.501, -4.931], [-10.871, 0.602, -4.931], [-4.659, 0.014, -3.138], [-4.659, 3.089, -3.138], [-1.553, 0.014, -3.138], [-1.553, 3.089, -3.138], [-10.871, 0.014, -3.138], [-10.871, 3.089, -3.138], [-7.765, 0.014, -3.138], [-7.765, 3.089, -3.138], [-6.212, 2.501, -2.242], [-6.212, 0.602, -2.242], [-3.106, 2.501, -2.242], [-3.106, 0.602, -2.242], [0.0, 2.501, -2.242], [0.0, 0.602, -2.242], [-9.318, 2.501, -2.242], [-9.318, 0.602, -2.242], [-3.106, 0.014, -0.448], [-3.106, 3.089, -0.448], [0.0, 0.014, -0.448], [0.0, 3.089, -0.448], [-9.318, 0.014, -0.448], [-9.318, 3.089, -0.448], [-6.212, 0.014, -0.448], [-6.212, 3.089, -0.448], [-4.659, 2.501, 0.448], [-4.659, 0.602, 0.448], [-1.553, 2.501, 0.448], [-1.553, 0.602, 0.448], [-10.871, 2.501, 0.448], [-10.871, 0.602, 0.448], [-7.765, 2.501, 0.448], [-7.765, 0.602, 0.448], [-1.553, 0.014, 2.242], [-1.553, 3.089, 2.242], [-10.871, 0.014, 2.242], [-10.871, 3.089, 2.242], [-7.765, 0.014, 2.242], [-7.765, 3.089, 2.242], [-4.659, 0.014, 2.242], [-4.659, 3.089, 2.242], [-3.106, 2.501, 3.138], [-3.106, 0.602, 3.138], [0.0, 2.501, 3.138], [0.0, 0.602, 3.138], [-9.318, 2.501, 3.138], [-9.318, 0.602, 3.138], [-6.212, 2.501, 3.138], [-6.212, 0.602, 3.138], [0.0, 0.014, 4.931], [0.0, 3.089, 4.931], [-9.318, 0.014, 4.931], [-9.318, 3.089, 4.931], [-6.212, 0.014, 4.931], [-6.212, 3.089, 4.931], [-3.106, 0.014, 4.931], [-3.106, 3.089, 4.931], [-1.553, 2.5, 5.824], [-1.556, 0.604, 5.816], [-10.868, 2.499, 5.828], [-10.869, 0.602, 5.816], [-7.765, 2.5, 5.838], [-7.761, 0.599, 5.834], [-4.662, 2.5, 5.832], [-4.66, 0.601, 5.829], [-1.557, 4.99, 7.608], [-4.666, 4.987, 7.627], [-10.859, 4.988, 7.611], [-7.755, 4.987, 7.64], [-1.557, 3.091, 7.617], [-10.86, 3.088, 7.619], [-4.668, 3.086, 7.632], [-7.762, 3.084, 7.639], [-3.109, 0.604, 8.504], [-0.001, 0.606, 8.466], [-6.198, 0.593, 8.547], [-9.314, 0.596, 8.505], [-3.108, 2.497, 8.504], [-12.417, 2.497, 8.496], [-6.219, 2.49, 8.54], [-9.318, 2.488, 8.534], [-3.11, 5.006, 10.308], [-12.402, 5.007, 10.261], [-3.116, 3.106, 10.312], [-6.199, 4.984, 10.379], [-9.32, 4.987, 10.322], [-12.416, 3.109, 10.289], [-6.22, 3.085, 10.359], [-9.325, 3.087, 10.345], [-4.624, 0.601, 11.224], [-7.765, 0.629, 11.141], [-10.879, 0.627, 11.092], [-1.536, 0.676, 11.092], [-1.54, 2.534, 11.153], [-4.655, 2.455, 11.149], [-7.788, 2.469, 11.232], [-10.886, 2.466, 11.201], [-7.928, 4.696, 12.803], [-11.157, 4.777, 12.834], [-4.142, 5.112, 13.136], [-1.495, 4.541, 13.086], [-5.054, 2.574, 13.843], [-10.981, 2.583, 14.006], [-8.112, 2.657, 14.122], [-1.567, 3.169, 15.798], [-3.941, 4.469, 15.7], [-2.062, -0.32, 19.402], [-12.053, 1.654, 19.328], [-7.011, 0.616, 19.286], [-4.488, 2.601, 19.348], [-9.518, 3.63, 19.279], [-3.283, 1.148, 21.125], [-0.817, 3.147, 21.083], [-8.269, 2.124, 20.966], [-5.781, -0.868, 20.994], [-10.76, 0.152, 20.976], [-3.308, 3.628, 21.597], [-0.785, 0.669, 21.604], [-8.276, -0.366, 21.49], [-5.794, 1.612, 21.498], [-10.748, 2.646, 21.493], [-4.602, 0.141, 23.257], [-2.054, 2.149, 23.316], [-9.522, 1.131, 23.183], [-7.017, 3.124, 23.189], [-11.938, -0.847, 23.256]]}}], "notes_on_the_results": {"notes": ["the search could add or remove atoms at the chemical potentials given, as if from a reservoir, and the interface energy includes what that gained; had the two crystals been their only source, with pure elements left over, the same cells would give 1.96 J/m², or less if those elements reacted in turn", "the learned potential has this contact's own cell up to 4% from r²SCAN's, so its choice of cells, and the strain energy that the interface energy rests on, are less sure"]}, "run_times": ["structure search with the learned potential PET-MAD (183 atoms): 444 s on 16 vCPUs (Intel Xeon).", "r²SCAN relaxation in our DFT code (183 atoms): 698 s on 16 vCPUs (Intel Xeon).", "r²SCAN single point in our DFT code (183 atoms): 1,048 s on 16 vCPUs (Intel Xeon)."]}